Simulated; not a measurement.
{"title": "A matched pair for the selective deposition of HfO₂: HfCp(OMe)₃, with SiMe₃(NMe₂) as the inhibitor, on W(110) and on SiO₂", "precursor": "HfCp(OMe)₃ [(cyclopentadienyl)trimethoxohafnium]", "inhibitor": "SiMe₃(NMe₂) [(dimethylamino)trimethylsilane]", "co-reactant": "H₂O [water]", "series": ["Selective deposition: each precursor, after SiMe₃(NMe₂) [(dimethylamino)trimethylsilane], on two surfaces. The first is bare W(110), and the second is amorphous SiO₂ with 4.1 OH per nm²", "Selective deposition: HfCp(OMe)₃ [(cyclopentadienyl)trimethoxohafnium], after each inhibitor, on two surfaces. The first is bare W(110), and the second is amorphous SiO₂ with 4.1 OH per nm²"], "method": "Plane-wave PAW DFT, on periodic slabs. Learned potentials quenched any glass and proposed the poses and paths, and r²SCAN+rVV10 refined the lowest, so it gives the structures, bond lengths and charges. The other functionals' energies are single points on those structures, with hybrids only where the slab has a gap. A lower pose or path may exist, and only a few sorts of first reaction were searched. On a layer those were up to three sorts at what is left of the surface, and one attack on the inhibitor.", "known_errors": "Such calculations failed our test of whether they predict a measured selectivity. A kinetic rule, which we fixed beforehand, turned their energies into a call of growth on one surface, on the other, or with no selectivity. It was right for 22 of 50 published cases (44%), where always saying “no selectivity” is right for 25. Of the 25 selective cases it got 6 and had 3 backwards, and it called 9 of the other 25 selective. Where all the functionals agreed it was right for 19 of 38. On 24 further cases it got 11, as does that same guess. This tests the slabs, the energies and that rule together, and says nothing of any one energy's accuracy. The simpler comparisons of rates that are given here weren't tested themselves, and neither they nor the methods' agreement should be read as a forecast of whether or where a film grows. Each surface is one small, ideal patch, which is taken to stay as it is. A rate is that of the most reactive site that was found, however scarce, so a face with few such sites can seem as reactive as one with many. Steps, grain boundaries, dirt, later reactions, the precursor's decomposition in the gas and the growth of nuclei are left out, so a ratio of first steps' rates isn't a film's selectivity. This method's transition states missed our check against measurements: r²SCAN+rVV10 put 18 of 19, mostly of small molecules on silicon and metals, lower against the gas than experiments do, and was off by 0.38 eV on average (76% of their mean size, or 3.7 decades in a rate at 250 °C), and rev-vdW-DF2 by 0.30 eV (59%). A second check judged r²SCAN+rVV10's mean errors by pass marks that we fixed beforehand. Its measurements are mostly of small molecules, and its desorptions mostly of weakly bound ones, near 200 K. The 55 free-energy barriers to desorption from metals were 22% off, mostly too high, which passes, but is no better than guessing one value for all (rev-vdW-DF2 was 30% off, mostly too low, and misses). Without Au and Ag r²SCAN+rVV10's error is 32%, which would miss. The 31 on bare oxides and graphite were 18% off, which passes (rev-vdW-DF2 was 29% off, and misses). The 20 prefactors of desorption were 1.5 decades off, mostly too high, which only just passes, but is no better than guessing one value for all. The 16 free-energy barriers to a first reaction on metals were 26% off, mostly too low, which misses (rev-vdW-DF2 was 26% off, mostly too low, and misses). The 14 free-energy barriers to a layer's decomposition on metals were 51% off, mostly too high, which misses, and is no better than guessing one value for all (rev-vdW-DF2 was 50% off, and misses). The worst was four times too high, in a perfect layer that left its fragments no free site, and 3 more layers gave no value. The 10 chances that a precursor reacts at a collision were 4.2 decades off, too high in 8, which misses, and is no better than guessing one value for all (rev-vdW-DF2 was 4.0 decades off, too high in 8, and misses). About half of those references are our estimates from the dose that saturates a face, whereas the calculation is for its best site. The 12 chances that H₂ or CH₄ reacts at a collision with a metal were 1.6 decades off, too high in 12, which passes (rev-vdW-DF2 was 1.0 decades off, too high in 10, and passes). The 43 full layers' densities were 27% off, which misses. On metals the outcome was right for 42 of 43 molecules that react on heating, and 18 of 27 that leave whole, which misses. Another 5 of its slowest cases hadn't ended. No rate was checked for a precursor of Mo, Ru or Hf, on a native oxide, or for any precursor on a layer. The SiO₂ slab isn't in its lowest form. The values here count from the slab as it was prepared, unless they say otherwise.", "definitions": "Energies are electronic ones, in eV, with no zero-point term. A binding energy, a top and a reaction energy count from the surface and the molecule apart, and are negative where they lie lower. A reaction's top is its highest saddle, or what stands in for one, and its products may lie higher still. Its barrier is that top above the whole molecule's bound state, as it's given. No barrier was searched between that state and the gas or a path's start, so the desorption barrier is taken as the binding's size. A reaction's values are those of the site where its path was followed, and its product may lie lower at another. A table of the fastest reaction's rates takes each method's own fastest at each temperature. But on a layer each reaction's way in from the gas was followed too, and gives the top where it's the harder step. A layer's loss counts from the intact layer, with any co-reactant apart. It's that of one of the better-held molecules, so a weaker one may go sooner, and the last ones later. A method that has no value for it is given r²SCAN+rVV10's in the fates. Those and the uptakes are a freshly dosed layer's, before any co-reactant. A star marks what is bound to the surface, and ·H a molecule or ligand that has taken up a hydrogen.", "rates": {"about": "Rates are by transition-state theory, from each named method's energies on r²SCAN+rVV10's structures, with a value for each temperature. The spread is the range of the methods' logarithms. rev-vdW-DF2 and optB88-vdW are close kin, so their agreement shows little. Gases are ideal, with their translation, rigid rotation, symmetry number and spin. Calculated vibrations are r²SCAN+rVV10's harmonic ones, of the whole molecule and of the surface's light atoms that it engages. A small imaginary one counts as real, and any under 50 cm⁻¹ is raised to that. Estimated vibrations come from a rule of ours, which turns a gas's rigid motions into soft vibrations and is fitted to calculated ones, so their prefactors are only typical ones. On 919 calculated states, most of them outside that fit, it misses the free energy's thermal part by 12% on average (about 13-fold in a rate at 280 °C), and by far more with bulky ligands, so it's shifted to match a like calculated state where there is one. For a bulky precursor that is bonded or reacting on an insulator's layer, that shift instead comes from fits of ours to how tightly its structure is held, made on about 4,000 calculated states. With each face left out in turn, they miss those states' thermal part by 5% on average (about threefold in a rate at 250 °C). They're less sure in the most crowded states, and at a top that is no saddle. On a conductor's layer the same fits are used, and are less sure, since they were made on insulators. They're corrected there by half of their mean miss on the clean face, for that precursor or else for others. Every site is taken to cover 0.2 nm², to match the calculated one, to ignore its neighbours and to trap each molecule that strikes it while it's empty. Desorption follows from that by detailed balance. “At once” marks a constant over kT/h, about 10¹³ s⁻¹, where this theory fails and no spread is given. A reaction's rate is how fast an unreacted site is converted for good, if that were its only reaction. A product can fall back until its by-product leaves, or until a further step uses it up, which is assumed to take a second. Only the time that a site spends unreacted is counted, so a rate can exceed that step's. A layer's group that leaves as a molecule counts as lost only once it's in the gas. An H atom that splits off an arriving molecule on a metal is assumed not to return. The rate includes the wait for a molecule, so it can't exceed the collisions, and methods that all reach that limit may still differ on the barrier. Tunnelling, other conformers and a weakly bound molecule's free gliding are left out, so the spread isn't the whole error. These are single steps on an ideal face, and not rates of growth.", "celsius": [150, 250, 350], "pressures_Pa": {"precursor": 10, "inhibitor": 100, "co-reactant": 100}}, "surfaces": {"W(110)": {"is": "bare W(110)", "work_function_eV": {"r²SCAN+rVV10": 4.99}}, "SiO₂": {"is": "amorphous SiO₂ with 4.1 OH per nm²", "note": "This is one patch of 1.5 nm² of one glass, whose sites differ from each other and from other patches'. It has strained small rings, and hollows about 5 Å deep.", "slab's_band_edges_from_the_vacuum_eV": {"r²SCAN+rVV10": {"highest_filled": -8.15, "lowest_empty": -1.93}, "HSE06-D3(BJ)": {"highest_filled": -9.09, "lowest_empty": -1.75}}}}, "precursor_on_the_clean_surfaces": {"W(110)": {"cell": "1.13 nm², 64 atoms before the gas, 3×3 k-points and 540 eV", "whole_molecule": {"held_by": "4 bonds between its Hf and the face's W and 3 bonds between its O and the face's W", "shortest_distances_Å": {"its Hf to the face's W": 2.79, "its O to the face's W": 2.05}, "its_most_stretched_bond": "Hf–O, by 14%", "bader_charge_of_the_bound_molecule_e": -0.52, "binding_energy_eV": {"r²SCAN+rVV10": -3.86, "rev-vdW-DF2": -3.3, "optB88-vdW": -3.37, "spread": "0.56 eV (15%)"}, "vibrations": "calculated", "desorption": {"log10_prefactor_per_second_at_250_C": 23.2, "log10_rate_constant_per_second": {"r²SCAN+rVV10": [-21.8, -13.2, -7.4], "rev-vdW-DF2": [-15.2, -7.9, -2.9], "optB88-vdW": [-16.0, -8.5, -3.5], "spread": [6.6, 5.3, 4.5]}}}, "fastest_reaction_by_r²SCAN+rVV10_at_250_C": {"equation": "HfCp(OMe)₃ → HfC₈H₁₂O₃* + H* + H*, in which further bonds part too", "sort": "scission of one of its C–H bonds", "lengths_at_its_top_Å": {"C–H, parting": 1.32}, "bader_charge_of_the_gas's_atoms_at_its_end_e": -2.83, "barrier_eV": {"r²SCAN+rVV10": 0.56, "rev-vdW-DF2": 0.63, "optB88-vdW": 0.94, "spread": "0.38 eV (68%)"}, "top_eV": {"r²SCAN+rVV10": -3.29, "rev-vdW-DF2": -2.67, "optB88-vdW": -2.44, "spread": "0.85 eV (26%)"}, "reaction_energy_eV": {"r²SCAN+rVV10": -6.22, "rev-vdW-DF2": -5.36, "optB88-vdW": -5.14, "spread": "1.08 eV (17%)"}, "vibrations": "calculated and estimated", "log10_prefactor_per_second_at_250_C": 11.9, "notes_on_the_results": {"doubts": ["Bonds other than its own changed too, and the energies include that."]}}, "log10_rate_of_the_fastest_reaction_per_site_per_second": {"r²SCAN+rVV10": [4.1, 4.1, 4.1], "rev-vdW-DF2": [4.1, 4.1, 4.1], "optB88-vdW": [3.8, 4.1, 4.1], "spread": [0.3, 0.0, 0.0]}, "other_reactions": [{"equation": "HfCp(OMe)₃ → Hf(C₅H₅)(OMe)₂* + OMe*", "r²SCAN+rVV10": {"reaction_energy_eV": -4.01}, "notes_on_the_results": {"doubts": ["At 250 °C its product mostly falls back."]}}, {"equation": "HfCp(OMe)₃ → Hf(OMe)₃* + C₅H₅*", "doubts": ["Some of these results are doubtful; see the notes after them."], "r²SCAN+rVV10": {"top_eV": -2.48, "reaction_energy_eV": -4.22}, "notes_on_the_results": {"doubts": ["Its reaction energy is that of a lower form of the product, to which no way was calculated."]}}]}, "SiO₂": {"cell": "1.45 nm², 101 atoms before the gas, 1×1 k-points and 540 eV", "whole_molecule": {"held_by": "2 hydrogen bonds between its O and the face's H", "shortest_distances_Å": {"its O to the face's H": 1.59}, "its_most_stretched_bond": "Hf–O, by 3%", "bader_charge_of_the_bound_molecule_e": 0.09, "binding_energy_eV": {"r²SCAN+rVV10": -1.45, "rev-vdW-DF2": -1.36, "optB88-vdW": -1.67, "HSE06-D3(BJ)": -1.58, "ωB97M-V": -1.44, "spread": "0.31 eV (21%)"}, "vibrations": "calculated", "desorption": {"log10_prefactor_per_second_at_250_C": 22.1, "log10_rate_constant_per_second": {"r²SCAN+rVV10": [6.0, 9.1, 11.1], "rev-vdW-DF2": [7.1, 10.0, 11.9], "optB88-vdW": [3.4, 7.0, 9.4], "HSE06-D3(BJ)": [4.4, 7.8, 10.1], "ωB97M-V": [6.1, 9.2, 11.2], "spread": [3.7, 3.0, 2.5]}}}, "fastest_reaction_by_r²SCAN+rVV10_at_250_C": {"equation": "O–H* + HfCp(OMe)₃ → O–Hf(C₅H₅)(OMe)₂* + MeOH", "sort": "exchange of its OMe with the face's O–H", "lengths_at_its_top_Å": {"O–H, parting": 1.1, "H–O, forming": 1.33, "Hf–O, forming": 2.29}, "barrier_eV": {"r²SCAN+rVV10": 0.31, "rev-vdW-DF2": 0.36, "optB88-vdW": 0.4, "HSE06-D3(BJ)": 0.41, "ωB97M-V": 0.37, "spread": "0.10 eV (32%)"}, "top_eV": {"r²SCAN+rVV10": -1.14, "rev-vdW-DF2": -1.0, "optB88-vdW": -1.27, "HSE06-D3(BJ)": -1.17, "ωB97M-V": -1.08, "spread": "0.27 eV (24%)"}, "reaction_energy_with_the_by_product_in_the_gas_eV": {"r²SCAN+rVV10": -1.13, "rev-vdW-DF2": -1.07, "optB88-vdW": -1.27, "HSE06-D3(BJ)": -1.31, "ωB97M-V": -1.18, "spread": "0.24 eV (21%)"}, "desorption_barrier_of_the_by_product_eV": {"r²SCAN+rVV10": 0.64, "rev-vdW-DF2": 0.51, "optB88-vdW": 0.62, "HSE06-D3(BJ)": 0.51, "ωB97M-V": 0.64, "spread": "0.13 eV (20%)"}, "vibrations": "calculated", "log10_prefactor_per_second_at_250_C": 12.6}, "log10_rate_of_the_fastest_reaction_per_site_per_second": {"r²SCAN+rVV10": [4.1, 4.1, 3.5], "rev-vdW-DF2": [4.1, 3.8, 2.5], "optB88-vdW": [4.1, 4.1, 4.0], "HSE06-D3(BJ)": [4.1, 4.1, 3.7], "ωB97M-V": [4.1, 4.0, 3.1], "spread": [0.0, 0.3, 1.5]}, "other_reactions": [{"equation": "O–H* + HfCp(OMe)₃ → O–Hf(OMe)₃* + CpH", "r²SCAN+rVV10": {"reaction_energy_with_the_by_product_in_the_gas_eV": -0.88}}]}}, "inhibitor_on_the_clean_surfaces": {"W(110)": {"cell": "1.13 nm², 64 atoms before the gas, 3×3 k-points and 510 eV", "whole_molecule": {"held_by": "1 bond between its N and the face's W", "shortest_distances_Å": {"its N to the face's W": 2.41}, "its_most_stretched_bond": "Si–N, by 6%", "bader_charge_of_the_bound_molecule_e": -0.08, "binding_energy_eV": {"r²SCAN+rVV10": -1.38, "rev-vdW-DF2": -1.11, "optB88-vdW": -1.14, "spread": "0.27 eV (20%)"}, "vibrations": "calculated", "desorption": {"log10_prefactor_per_second_at_250_C": 19.1, "log10_rate_constant_per_second": {"r²SCAN+rVV10": [3.1, 6.2, 8.3], "rev-vdW-DF2": [6.4, 8.8, 10.5], "optB88-vdW": [6.1, 8.6, 10.2], "spread": [3.3, 2.6, 2.2]}}}, "fastest_reaction_by_r²SCAN+rVV10_at_250_C": {"equation": "SiMe₃(NMe₂) → C₅H₁₄NSi* + H*, by C–H scission", "doubts": ["Some of these results are doubtful; see the notes after them."], "sort": "scission of one of its C–H bonds", "lengths_at_its_top_Å": {"C–H, parting": 1.39}, "bader_charge_of_the_gas's_atoms_at_its_end_e": -1.13, "barrier_eV": {"r²SCAN+rVV10": 0.32, "rev-vdW-DF2": 0.34, "optB88-vdW": 0.43, "spread": "0.11 eV (34%)"}, "top_eV": {"r²SCAN+rVV10": -1.06, "rev-vdW-DF2": -0.76, "optB88-vdW": -0.7, "spread": "0.36 eV (34%)"}, "reaction_energy_eV": {"r²SCAN+rVV10": -2.61, "rev-vdW-DF2": -2.16, "optB88-vdW": -2.03, "spread": "0.58 eV (22%)"}, "vibrations": "calculated", "log10_prefactor_per_second_at_250_C": 12.1, "notes_on_the_results": {"doubts": ["Its reaction energy is that of a lower form of the product, to which no way was calculated."]}}, "log10_rate_of_the_fastest_reaction_per_site_per_second": {"r²SCAN+rVV10": [5.4, 5.3, 5.3], "rev-vdW-DF2": [5.4, 5.3, 4.8], "optB88-vdW": [5.4, 5.2, 4.4], "spread": [0.0, 0.1, 0.9]}, "other_reactions": [{"equation": "SiMe₃(NMe₂) → SiMe₃* + NMe₂*", "doubts": ["Some of these results are doubtful; see the notes after them."], "r²SCAN+rVV10": {"reaction_energy_eV": -2.57}, "notes_on_the_results": {"doubts": ["No path was found.", "On its path the molecule comes near its periodic image, so the values include that contact."]}}]}, "SiO₂": {"cell": "1.45 nm², 101 atoms before the gas, 1×1 k-points and 540 eV", "whole_molecule": {"held_by": "1 hydrogen bond between its N and the face's H", "shortest_distances_Å": {"its N to the face's H": 1.61}, "its_most_stretched_bond": "Si–N, by 3%", "bader_charge_of_the_bound_molecule_e": 0.12, "binding_energy_eV": {"r²SCAN+rVV10": -1.08, "rev-vdW-DF2": -1.06, "optB88-vdW": -1.3, "HSE06-D3(BJ)": -1.18, "ωB97M-V": -1.06, "spread": "0.24 eV (22%)"}, "vibrations": "calculated", "desorption": {"log10_prefactor_per_second_at_250_C": 18.4, "log10_rate_constant_per_second": {"r²SCAN+rVV10": [6.5, 8.8, 10.3], "rev-vdW-DF2": [6.8, 9.0, 10.5], "optB88-vdW": [4.0, 6.7, 8.6], "HSE06-D3(BJ)": [5.4, 7.9, 9.6], "ωB97M-V": [6.9, 9.1, 10.6], "spread": [2.9, 2.4, 2.0]}}}, "fastest_reaction_by_r²SCAN+rVV10_at_250_C": {"equation": "O–H* + SiMe₃(NMe₂) → O–SiMe₃* + HNMe₂", "doubts": ["Some of these results are doubtful; see the notes after them."], "sort": "exchange of its NMe₂ with the face's O–H", "lengths_at_its_top_Å": {"O–H, parting": 2.16, "H–N, forming": 1.02, "Si–O, forming": 1.93}, "barrier_eV": {"r²SCAN+rVV10": 0.45, "rev-vdW-DF2": 0.48, "optB88-vdW": 0.43, "HSE06-D3(BJ)": 0.54, "ωB97M-V": 0.38, "spread": "0.16 eV (36%)"}, "top_eV": {"r²SCAN+rVV10": -0.64, "rev-vdW-DF2": -0.59, "optB88-vdW": -0.87, "HSE06-D3(BJ)": -0.64, "ωB97M-V": -0.68, "spread": "0.28 eV (44%)"}, "reaction_energy_with_the_by_product_in_the_gas_eV": {"r²SCAN+rVV10": -0.99, "rev-vdW-DF2": -0.92, "optB88-vdW": -1.02, "HSE06-D3(BJ)": -1.01, "ωB97M-V": -1.0, "spread": "0.10 eV (10%)"}, "desorption_barrier_of_the_by_product_eV": {"r²SCAN+rVV10": 0.51, "rev-vdW-DF2": 0.47, "optB88-vdW": 0.66, "HSE06-D3(BJ)": 0.54, "ωB97M-V": 0.54, "spread": "0.19 eV (37%)"}, "vibrations": "calculated", "log10_prefactor_per_second_at_250_C": 12.1, "notes_on_the_results": {"doubts": ["An approximate top stands in for its transition state, so its rate is rough.", "Its top is a saddle that a separate search of ours found, and wasn't converged again here."]}}, "log10_rate_of_the_fastest_reaction_per_site_per_second": {"r²SCAN+rVV10": [4.4, 3.3, 2.6], "rev-vdW-DF2": [3.8, 2.8, 2.2], "optB88-vdW": [5.2, 5.1, 4.4], "HSE06-D3(BJ)": [4.1, 3.3, 2.6], "ωB97M-V": [4.8, 3.7, 2.9], "spread": [1.4, 2.3, 2.2]}}}, "inhibitor_layers": {"W(110)": {"form": "a layer of SiC₅H₁₄N from SiMe₃(NMe₂), held by C–W and N–W bonds (SiMe₃(NMe₂) → SiC₅H₁₄N* + ½ H₂)", "molecules_in_the_cell": 3, "molecules_per_nm2": 2.0, "height_Å": 5.4, "bonds_to_the_face": {"Si–W": {"for_each_molecule": 0.3, "mean_Å": 3.18}, "C–W": {"for_each_molecule": 2.3, "mean_Å": 2.36}, "N–W": {"for_each_molecule": 1.0, "mean_Å": 2.4}}, "share_of_the_face_hidden_from_above": 0.84, "widest_opening_from_above_Å": 1.4, "widest_opening_with_one_missing_Å": 7.0, "energy_of_adding_the_first_eV": {"r²SCAN+rVV10": -1.63, "rev-vdW-DF2": -1.39, "optB88-vdW": -1.34, "spread": "0.29 eV (18%)"}, "loss_by_heat": {"equation": "C₅H₁₄NSi* → CH₂* + C₄H₁₂NSi*", "doubts": ["Only the scission of one of each molecule's Si–C bonds was searched. Its other bonds may part far sooner.", "Some of these results are doubtful; see the notes after them."], "top_eV": {"r²SCAN+rVV10": 0.15, "rev-vdW-DF2": 0.16, "optB88-vdW": 0.23, "spread": "0.08 eV (53%)"}, "reaction_energy_eV": {"r²SCAN+rVV10": -0.3, "rev-vdW-DF2": -0.24, "optB88-vdW": -0.12, "spread": "0.18 eV (60%)"}, "vibrations": "calculated and estimated", "log10_rate_of_crossing_its_top_per_molecule_per_second": {"r²SCAN+rVV10": [10.7, 11.0, 11.3], "rev-vdW-DF2": [10.5, 10.9, 11.1], "optB88-vdW": [9.7, 10.2, 10.6], "spread": [1.0, 0.8, 0.7]}, "notes_on_the_results": {"doubts": ["By r²SCAN+rVV10 at 250 °C its product mostly falls back, so its rate of crossing is an upper limit on its decomposing by this path.", "In C₅H₁₄NSi* → CH₂* + C₄H₁₂NSi* nothing was followed to the gas. Its products lie where the path ended, which may be far above their lowest places. So the molecule may decompose nearly as fast as it crosses that top."]}}, "loss_by_H₂O": {"equation": "C₅H₁₄NSi* + H₂O → SiMe₃(NMe₂) + OH*", "doubts": ["Some of these results are doubtful; see the notes after them."], "top_eV": {"r²SCAN+rVV10": 0.29, "rev-vdW-DF2": 0.3, "optB88-vdW": 0.22, "spread": "0.08 eV (28%)"}, "reaction_energy_with_the_by_product_in_the_gas_eV": {"r²SCAN+rVV10": 0.43, "rev-vdW-DF2": 0.32, "optB88-vdW": 0.3, "spread": "0.13 eV (30%)"}, "the_same_with_the_product_settled_to_a_lower_form_which_the_rates_do_not_use_eV": {"r²SCAN+rVV10": 0.1, "rev-vdW-DF2": 0.02, "optB88-vdW": 0.02, "spread": "0.08 eV (80%)"}, "vibrations": "calculated", "log10_rate_per_molecule_per_second": {"r²SCAN+rVV10": [-1.4, -0.8, -0.4], "rev-vdW-DF2": [-1.6, -1.0, -0.5], "optB88-vdW": [-0.6, -0.1, 0.2], "spread": [1.0, 0.9, 0.7]}, "notes_on_the_results": {"doubts": ["The layer is crowded, in that its weakest molecule gains 0.3 eV less than a lone one in r²SCAN+rVV10. Any one molecule's loss can relieve that, so a fast loss may only thin the layer."]}}}, "SiO₂": {"form": "a layer of SiC₃H₉ from SiMe₃(NMe₂), held by Si–O bonds, in place of some of the face's H (SiMe₃(NMe₂) + H* → SiC₃H₉* + C₂H₇N)", "molecules_in_the_cell": 4, "molecules_per_nm2": 2.8, "height_Å": 3.1, "bonds_to_the_face": {"Si–O": {"for_each_molecule": 1.0, "mean_Å": 1.67}}, "share_of_the_face_hidden_from_above": 0.79, "widest_opening_from_above_Å": 3.2, "widest_opening_with_one_missing_Å": 5.1, "face's_protons_left_in_the_cell": {"O–H": 2}, "energy_of_adding_the_first_eV": {"r²SCAN+rVV10": -1.06, "rev-vdW-DF2": -0.97, "optB88-vdW": -1.11, "HSE06-D3(BJ)": -1.12, "ωB97M-V": -1.06, "spread": "0.15 eV (14%)"}, "loss_by_heat": {"equation": "C₃H₉OSi* + H* → C₃H₁₀OSi", "doubts": ["Some of these results are doubtful; see the notes after them."], "top_eV": {"r²SCAN+rVV10": 1.49, "rev-vdW-DF2": 1.39, "optB88-vdW": 1.46, "HSE06-D3(BJ)": 1.59, "ωB97M-V": 1.52, "spread": "0.20 eV (13%)"}, "reaction_energy_with_the_by_product_in_the_gas_eV": {"r²SCAN+rVV10": 2.16, "rev-vdW-DF2": 1.95, "optB88-vdW": 2.21, "HSE06-D3(BJ)": 2.31, "ωB97M-V": 2.17, "spread": "0.36 eV (17%)"}, "vibrations": "calculated and estimated", "log10_rate_per_molecule_per_second": {"r²SCAN+rVV10": [-5.6, -1.4, 1.1], "rev-vdW-DF2": [-3.7, -0.4, 1.9], "optB88-vdW": [-6.0, -1.5, 1.2], "HSE06-D3(BJ)": [-7.2, -2.5, 0.2], "ωB97M-V": [-5.7, -1.7, 0.8], "spread": [3.5, 2.1, 1.7]}, "notes_on_the_results": {"doubts": ["Its top has no imaginary vibration among the atoms that were moved, so it's very flat, or needs more of the face to move.", "A path with a saddle 0.28 eV lower was passed over, for its poorer product or its other stages.", "The step C₃H₉OSi* + H* → C₃H₁₀OSi uses up a cell's 2 remaining acidic H, so by itself it can take at most 2 of its 4 molecules, and only thins the layer.", "The layer is crowded, in that its weakest molecule gains 0.4 eV less than a lone one in r²SCAN+rVV10. Any one molecule's loss can relieve that, so a fast loss may only thin the layer."]}}, "loss_by_H₂O": {"equation": "C₃H₉Si* + H₂O → C₃H₁₀OSi + H*", "doubts": ["Some of these results are doubtful; see the notes after them."], "top_eV": {"rev-vdW-DF2": 1.15, "HSE06-D3(BJ)": 1.27, "ωB97M-V": 1.22}, "reaction_energy_with_the_by_product_in_the_gas_eV": {"rev-vdW-DF2": 0.29, "optB88-vdW": 0.51, "HSE06-D3(BJ)": 0.46, "ωB97M-V": 0.45}, "vibrations": "calculated", "log10_rate_per_molecule_per_second": {"rev-vdW-DF2": [-12.5, -9.8], "HSE06-D3(BJ)": [-14.0, -11.0, -9.0], "ωB97M-V": [-13.4, -10.5, -8.6]}, "notes_on_the_results": {"doubts": ["The layer is crowded, in that its weakest molecule gains 0.4 eV less than a lone one in r²SCAN+rVV10. Any one molecule's loss can relieve that, so a fast loss may only thin the layer."]}}}}, "precursor_on_a_full_layer": {"W(110)": {"note": "These take the layer as given, though r²SCAN+rVV10 doesn't show it to stay at 150 or 250 or 350 °C.", "cell": "1.48 nm², with 147 atoms in the slab and its layer, 2×2 k-points and a cutoff of 540 eV", "not_searched": ["The clean face's reaction HfCp(OMe)₃ → Hf(OMe)₃* + C₅H₅* wasn't searched here."], "whole_molecule": {"held_by": "no bond or hydrogen bond, going by distances", "shortest_distances_Å": {"its Hf to an inhibitor's H": 3.12}, "height_of_its_Hf_above_the_undisturbed_layer's_highest_heavy_atom_Å": 1.5, "bader_charge_of_the_bound_molecule_e": -0.02, "binding_energy_eV": {"r²SCAN+rVV10": -0.7, "rev-vdW-DF2": -0.59, "optB88-vdW": -0.91, "spread": "0.32 eV (46%)"}, "vibrations": "estimated", "desorption": {"log10_prefactor_per_second_at_250_C": 18.3, "log10_rate_constant_per_second": {"r²SCAN+rVV10": [11.4, 12.7, "at once"], "rev-vdW-DF2": [12.6, "at once", "at once"], "optB88-vdW": [8.8, 10.6, 11.9], "spread": [3.8, null, null]}}}, "fastest_reaction_by_r²SCAN+rVV10_at_250_C": {"equation": "HfCp(OMe)₃ → C₈H₁₃HfO₃* + H*, by C–H scission", "doubts": ["Some of these results are doubtful; see the notes after them."], "sort": "scission of one of its C–H bonds", "lengths_at_its_top_Å": {"C–H, parting": 1.3}, "barrier_eV": {"r²SCAN+rVV10": 1.07, "rev-vdW-DF2": 1.14, "optB88-vdW": 1.15, "spread": "0.08 eV (7%)"}, "top_eV": {"r²SCAN+rVV10": 0.37, "rev-vdW-DF2": 0.54, "optB88-vdW": 0.23, "spread": "0.31 eV (84%)"}, "reaction_energy_eV": {"r²SCAN+rVV10": -1.06, "rev-vdW-DF2": -0.73, "optB88-vdW": -1.0, "spread": "0.33 eV (31%)"}, "vibrations": "estimated", "log10_prefactor_per_second_at_250_C": 7.8, "notes_on_the_results": {"doubts": ["The search moved inhibitors by up to 2.6 Å across the face, and the energies include that. No barrier to those moves was calculated, so the layer may block more than this shows."]}}, "log10_rate_of_the_fastest_reaction_per_site_per_second": {"r²SCAN+rVV10": [-10.0, -9.4, -8.9], "rev-vdW-DF2": [-12.0, -11.0, -10.3], "optB88-vdW": [-8.3, -8.0, -7.8], "spread": [3.7, 3.0, 2.5]}, "other_reactions": [{"equation": "[C₅H₁₄NSi]* + HfCp(OMe)₃ → OMe* + [C₅H₁₄NSi]Hf(C₅H₅)(OMe)₂*, where the inhibitor's group is in square brackets", "r²SCAN+rVV10": {"top_eV": 1.69, "reaction_energy_eV": 0.66}, "notes_on_the_results": {"doubts": ["At 250 °C its product mostly falls back."]}}]}, "SiO₂": {"note": "These take the layer as given, though r²SCAN+rVV10 doesn't show it to stay at 350 °C.", "cell": "1.45 nm², with 149 atoms in the slab and its layer, 1×1 k-points and a cutoff of 540 eV", "not_searched": ["The clean face's reaction O–H* + HfCp(OMe)₃ → O–Hf(OMe)₃* + CpH wasn't searched here."], "whole_molecule": {"held_by": "no bond or hydrogen bond, going by distances", "shortest_distances_Å": {"its Hf to an inhibitor's H": 3.3}, "height_of_its_Hf_above_the_undisturbed_layer's_highest_heavy_atom_Å": 1.0, "bader_charge_of_the_bound_molecule_e": -0.01, "binding_energy_eV": {"r²SCAN+rVV10": -0.74, "rev-vdW-DF2": -0.58, "optB88-vdW": -0.97, "HSE06-D3(BJ)": -0.77, "ωB97M-V": -0.85, "spread": "0.39 eV (53%)"}, "vibrations": "estimated", "desorption": {"log10_prefactor_per_second_at_250_C": 18.3, "log10_rate_constant_per_second": {"r²SCAN+rVV10": [10.8, 12.3, "at once"], "rev-vdW-DF2": [12.7, "at once", "at once"], "optB88-vdW": [8.1, 10.1, 11.4], "HSE06-D3(BJ)": [10.5, 12.0, 13.0], "ωB97M-V": [9.6, 11.3, 12.4], "spread": [4.6, null, null]}}}, "fastest_reaction_by_r²SCAN+rVV10_at_250_C": {"equation": "O–H* + HfCp(OMe)₃ → O–Hf(C₅H₅)(OMe)₂* + MeOH", "sort": "exchange of its OMe with the face's O–H", "lengths_at_its_top_Å": {"O–H, parting": 1.21, "H–O, forming": 1.18, "Hf–O, forming": 2.39}, "barrier_eV": {"r²SCAN+rVV10": 1.32, "rev-vdW-DF2": 1.47, "optB88-vdW": 1.44, "HSE06-D3(BJ)": 1.52, "ωB97M-V": 1.26, "spread": "0.26 eV (20%)"}, "top_eV": {"r²SCAN+rVV10": 0.58, "rev-vdW-DF2": 0.89, "optB88-vdW": 0.47, "HSE06-D3(BJ)": 0.76, "ωB97M-V": 0.42, "spread": "0.47 eV (81%)"}, "reaction_energy_with_the_by_product_in_the_gas_eV": {"r²SCAN+rVV10": 0.79, "rev-vdW-DF2": 1.04, "optB88-vdW": 0.67, "HSE06-D3(BJ)": 0.81, "ωB97M-V": 0.53, "spread": "0.51 eV (65%)"}, "desorption_barrier_of_the_by_product_eV": {"r²SCAN+rVV10": 0.32, "rev-vdW-DF2": 0.22, "optB88-vdW": 0.3, "HSE06-D3(BJ)": 0.17, "ωB97M-V": 0.32, "spread": "0.15 eV (47%)"}, "vibrations": "calculated and estimated", "log10_prefactor_per_second_at_250_C": 7.2}, "log10_rate_of_the_fastest_reaction_per_site_per_second": {"r²SCAN+rVV10": [-14.5, -13.1, -12.2], "rev-vdW-DF2": [-18.4, -16.2, -14.7], "optB88-vdW": [-13.2, -12.1, -11.3], "HSE06-D3(BJ)": [-16.6, -14.8, -13.6], "ωB97M-V": [-12.6, -11.6, -10.9], "spread": [5.8, 4.6, 3.8]}, "other_reactions": [{"equation": "O–[C₃H₉Si]* + HfCp(OMe)₃ → O–Hf(C₅H₅)(OMe)₂* + [C₃H₉Si]OMe, where the inhibitor's group is in square brackets", "r²SCAN+rVV10": {"reaction_energy_with_the_by_product_in_the_gas_eV": -0.04}}]}}, "precursor_on_a_layer_with_one_molecule_missing": {"W(110)": {"note": "These take the layer as given, though r²SCAN+rVV10 doesn't show it to stay at 150 or 250 or 350 °C.", "cell": "1.48 nm², with 126 atoms in the slab and its layer, 2×2 k-points and a cutoff of 540 eV", "not_searched": ["No further reaction was searched, since in the learned potential the precursor reacts freely with the face itself."], "whole_molecule": {"held_by": "bonding of its Hf to the face's W and bonding of its O to the face's W", "shortest_distances_Å": {"its O to the face's W": 2.07, "its Hf to the face's W": 2.77}, "height_of_its_Hf_above_the_undisturbed_layer's_highest_heavy_atom_Å": -2.4, "bader_charge_of_the_bound_molecule_e": -0.66, "binding_energy_eV": {"r²SCAN+rVV10": -3.25, "rev-vdW-DF2": -2.71, "optB88-vdW": -2.9, "spread": "0.54 eV (17%)"}, "vibrations": "estimated", "desorption": {"log10_prefactor_per_second_at_250_C": 24.1, "log10_rate_constant_per_second": {"r²SCAN+rVV10": [-13.4, -6.2, -1.3], "rev-vdW-DF2": [-6.9, -1.0, 3.0], "optB88-vdW": [-9.3, -2.9, 1.4], "spread": [6.5, 5.2, 4.3]}}}, "fastest_reaction_by_r²SCAN+rVV10_at_250_C": {"equation": "HfCp(OMe)₃ → C₈H₁₃HfO₃* + H*, by C–H scission, where the product has changes beyond this equation (1 more C–H bond parted)", "doubts": ["Some of these results are doubtful; see the notes after them."], "sort": "scission of one of its C–H bonds", "lengths_at_its_top_Å": {"C–H, parting": 1.34}, "barrier_eV": {"r²SCAN+rVV10": 0.79, "rev-vdW-DF2": 0.81, "optB88-vdW": 1.11, "spread": "0.32 eV (41%)"}, "top_eV": {"r²SCAN+rVV10": -2.46, "rev-vdW-DF2": -1.89, "optB88-vdW": -1.79, "spread": "0.67 eV (27%)"}, "reaction_energy_eV": {"r²SCAN+rVV10": -4.85, "rev-vdW-DF2": -4.11, "optB88-vdW": -4.05, "spread": "0.80 eV (16%)"}, "vibrations": "estimated", "log10_prefactor_per_second_at_250_C": 12.1, "notes_on_the_results": {"doubts": ["Other bonds changed too, or an inhibitor was pushed up, and the energies include that."]}}, "log10_rate_of_the_fastest_reaction_per_site_per_second": {"r²SCAN+rVV10": [4.1, 4.1, 4.1], "rev-vdW-DF2": [4.1, 4.1, 4.1], "optB88-vdW": [1.3, 3.3, 4.0], "spread": [2.8, 0.8, 0.1]}}}, "comparison": {"about": "These are calculated steps on ideal slabs, and no forecast of whether or where a film grows, even where the methods agree. A rule that we built on such steps called 22 of 50 published cases of selective deposition rightly (44%), where always saying “no selectivity” gets 25. What follows comes from the same states as the rates above. The precursor's uptake is how often an empty site gains it for at least a second. Where the bound molecule stays that long, every collision is assumed to count, less any that a calculated saddle before that state turns back. Otherwise it's the collisions times the chance of its likeliest reaction that leaves its central atom there. It has a range where a product can fall back or carry that atom off, or where the whole molecule, if it ignored its neighbours, would fill most sites but leaves within a second, as the further step that uses that state up takes a second or no time. Where r²SCAN+rVV10 has a by-product leave within that second, its calculated exit is the further step, and gives no range. By our own criterion the inhibitor stays where a lone molecule takes the layer's form within 100 s at 100 Pa, and then can't return to the gas within a second. A form that loses an H to a metal, or an acidic one to a bare metallic nitride's N or a metal's adsorbed O (whose hop to the metal is assumed), stays instead unless it's over 0.2 eV uphill in free energy, with that H adsorbed or gone as H₂ at 0.1 Pa, and always where we lack the H's energy. The layer is then taken to be complete, unless heat removes one of its molecules, or takes one over the top of a scission on a metal (other than a β hydrogen's), within a second, which may only thin it, and the precursor then has no rate. Nor has it where a form that wouldn't last crosses such a top, or loses one of two fragments other than H, sooner than it returns to the gas. Otherwise, where no form stays the surface is taken to be clean, though a few molecules may still break there, and where only another form does, whose layer wasn't calculated, the precursor has no rate. A layer is full by our own cut-off on what a further molecule gains, and a missing molecule's site is as it was before the inhibitor came. Further bonds, cross-links and reactions of a molecule's leftover ligands are left out, and only a few sorts of loss were searched. A form that has given off a by-product is assumed not to return, though on a hydroxylated oxide it might, by taking a neighbouring OH's proton.", "the_inhibitor's_fate": {"W(110)": {"note": "These leave out a possible way of decomposing, which wasn't searched.", "r²SCAN+rVV10": ["thins or decomposes", "thins or decomposes", "thins or decomposes"], "rev-vdW-DF2": ["thins or decomposes", "thins or decomposes", "thins or decomposes"], "optB88-vdW": ["thins or decomposes", "thins or decomposes", "thins or decomposes"]}, "SiO₂": {"r²SCAN+rVV10": ["stays", "stays", "is thinned by heat"], "rev-vdW-DF2": ["stays", "stays", "is thinned by heat"], "optB88-vdW": ["stays", "stays", "is thinned by heat"], "HSE06-D3(BJ)": ["stays", "stays", "is thinned by heat"], "ωB97M-V": ["stays", "stays", "is thinned by heat"]}}, "log10_of_the_precursor's_uptake_on_W(110)_over_that_on_SiO₂": {"without the inhibitor": {"r²SCAN+rVV10": [0.0, 0.0, 0.6], "rev-vdW-DF2": [0.0, 0.3, 1.6], "optB88-vdW": [0.0, 0.0, 0.1], "spread": [0.0, 0.3, 1.5]}}, "at_250_C": {"the inhibitor": "By r²SCAN+rVV10, on W(110) the inhibitor thins or decomposes, and on SiO₂ it stays. On W(110) heat breaks up a better-held molecule of the layer in very roughly 10^-11 s (C₅H₁₄NSi* → CH₂* + C₄H₁₂NSi*, -0.3 eV), though its fragments may rejoin. What that leaves can differ from the calculated gap. On W(110) H₂O removes a better-held molecule of the layer in about 10^1 s (C₅H₁₄NSi* + H₂O → SiMe₃(NMe₂) + OH*, +0.4 eV), which may only thin it, as it's crowded. What that leaves can differ from the calculated gap. On SiO₂ the inhibitor's own barrier is rough, as its top is no saddle. On SiO₂ heat removes a better-held molecule of the layer in very roughly 10^1 s (C₃H₉OSi* + H* → C₃H₁₀OSi, +2.2 eV), but that uses up the acidic H, and so only thins it. What that leaves can differ from the calculated gap. On SiO₂ one more molecule would still lower the free energy, by about 0.5 eV. On SiO₂ our full layer is denser than most measured trimethylsilyl layers on silica, so a real one may block far less.", "without the inhibitor": "By r²SCAN+rVV10, on W(110) the precursor binds by 3.9 eV and stays, and is assumed to be taken up at every collision, which is an upper limit, as any barrier on its way in is left out. On SiO₂ the precursor is taken up by reacting (O–H* + HfCp(OMe)₃ → O–Hf(C₅H₅)(OMe)₂* + MeOH), at about 10^4 s⁻¹. Its calculated uptake is within tenfold on the two by all 3 methods. It's over 1 s⁻¹ on both by all 3 methods."}}, "run_times": {"about": "Measured hours of all the calculations that this pair draws on, most of which other records share. A card is a GPU.", "programs": ["dft", "dft", "PET-MAD-S 1.6.0", "dft-python", "simple-dftd3 1.7"], "r²SCAN+rVV10": {"core_hours": 1945.02, "card_hours": 0.21}, "rev-vdW-DF2": {"core_hours": 140.05}, "optB88-vdW": {"core_hours": 184.76}, "HSE06-D3(BJ)": {"core_hours": 35.09, "card_hours": 0.19}, "ωB97M-V": {"core_hours": 110.36, "card_hours": 0.37}, "searches, and other runs": {"core_hours": 622.22, "card_hours": 0.27}}}